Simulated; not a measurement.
{"formula": "Ba2AuS3", "space_group": "Immm", "property": "Mössbauer parameters", "of": {"nucleus": "197Au"}, "method": {"name": "r²SCAN+rVV10", "program": "dft", "known_error": "Those of linear gold(I) were 11 to 38% too small, and those of square-planar gold(III) up to 1.9 mm/s off, most of all where the measured one is near zero."}, "notes": ["Spin–orbit coupling is left out, which can move the gradients at and beside Au. In our tests it moved some heavy elements' by next to nothing, and Bi's in Bi₂Se₃ by over half."], "structure": {"cell": {"a": 4.267, "b": 5.01, "c": 15.538}, "sites": [["Ba", "4i", 0, 0, 0.3554], ["Au", "2a", 0, 0, 0], ["S", "2d", 0.5, 0, 0.5], ["S", "4i", 0, 0, 0.1548]], "relaxed_in": "r²SCAN+rVV10", "starting_structure": "a guess, made by putting other elements into another crystal's structure, and relaxing or resizing it with learned potentials"}, "values": {"sites": {"Au": {"isomer_shift_mm_per_s": null, "quadrupole_splitting_mm_per_s": 3.51, "Vzz_1e21_V_per_m2": 31.3, "asymmetry": 0.59, "Vzz_axis": "along a"}}}, "ground_state": {"method": "r²SCAN+rVV10", "program": "dft", "energy_above_hull_meV_per_atom": 0, "magnetic_order": "none"}, "notes_on_the_results": {"notes": ["The parameters are for atoms at rest. Velocities are for the γ ray of 77.3 keV. The splitting has the sign of eQVzz, for the ground level's tabulated quadrupole moment Q of +547 mb (Stone, IAEA, INDC(NDS)-0833, 2021).", "At Au the isomer shift comes out as +1.10 mm/s.", "By Löwdin's projections in the DFT code, Au's d orbitals hold 9.51 electrons, and dxy + dx²−y² − (dxz + dyz)/2 − dz² is −0.26, with z along the axis of Vzz. These counts move charge from anions to cations, so they compare only between sites with like neighbours, and to about 0.03 electron. A positive imbalance makes Vzz more positive, but uneven p orbitals, which aren't counted, often outweigh it.", "The isomer shift is against a source in Pt, from the density at the nucleus by a straight line that is fitted to the measured shifts of 12 sites. It misses those by nearly a fifth of their range, so the shift isn't given as a value."]}, "run_times": {"this_property": ["r²SCAN+rVV10 single point with electric field gradients (6 atoms, 2,560 k-points): 59 s on 4 vCPUs (Intel Xeon).", "r²SCAN+rVV10 single point with electric field gradients on a coarser k-mesh as a check (6 atoms, 1,125 k-points): 33 s on 4 vCPUs (Intel Xeon).", "r²SCAN+rVV10 single point (6 atoms, 576 k-points): 20 s on 4 vCPUs (AMD EPYC).", "Together these used 7.5 vCPU-minutes."]}}